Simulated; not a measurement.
{"formula": "Cu2C3N3H3I2", "space_group": "Cmc2_1", "property": "band gap", "method": {"name": "HSE06, without phonons or spin–orbit coupling, but for the values that name the coupling", "program": "dft", "known_error": "In our tests on 80 compounds of Cu or Ag, HSE06 missed the measured gap by 0.35 eV on average, and was usually too narrow."}, "notes": ["The change that spin–orbit coupling makes to the gap is from HSE06 made self-consistent with it.", "Coordinates of k are in the reciprocal axes of the conventional cell.", "The remaining notes are on the crystal's structure and ground state.", "r²SCAN binds monovalent Cu in halides too weakly against divalent Cu and the metal, by 0.3 to 0.5 eV for each Cu atom in our tests against measurement. So it makes the real CuCl, CuBr and CuI unstable, and halides with less Cu too stable."], "values": {"band_gap_eV": 2.16, "gap_type": "direct", "valence_top_at": "zone-boundary point k = (1, 0, 0)", "conduction_bottom_at": "zone-boundary point k = (1, 0, 0)", "least_direct_gap_eV": 2.16, "band_gap_with_spin_orbit_eV": 2.0, "least_direct_gap_with_spin_orbit_eV": 2.0}, "structure": {"cell": {"a": 15.532, "b": 7.729, "c": 6.934}, "sites": [["Cu", "8b", 0.1862, 0.1623, 0], ["C", "4a", 0, 0.2052, 0.0378], ["C", "8b", 0.0723, 0.3952, 0.2251], ["N", "4a", 0, 0.4644, 0.2909], ["N", "8b", 0.0759, 0.2645, 0.098], ["H", "4a", 0, 0.1014, 0.9327], ["H", "8b", 0.1331, 0.4472, 0.2755], ["I", "8b", 0.1823, 0.1604, 0.622]], "relaxed_in": "r²SCAN", "starting_structure": "a measured one from the Crystallography Open Database"}, "ground_state": {"method": "r²SCAN", "program": "dft", "energy_above_hull_meV_per_atom": 179, "band_gap_eV": 1.08, "band_gap_with_spin_orbit_eV": 1.02, "magnetic_order": "none"}, "run_times": {"this_property": ["HSE06 single point with band energies (26 atoms, 48 k-points, bands at 3 k-points): 69 s on 32 vCPUs (AMD EPYC).", "HSE06 single point with band energies (26 atoms, 3×3×3 k-mesh, bands at 1 k-point): 46 s on 16 vCPUs (AMD EPYC).", "HSE06+SOC single point with band energies (26 atoms, 3×3×3 k-mesh, bands at 1 k-point): 8.1 min on 16 vCPUs (AMD EPYC).", "Together these used 3.0 vCPU-hours."]}}